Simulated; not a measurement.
{"formula": "Sc2O3", "space_group": "Ia-3", "property": "a dopant's or impurity's charge states, levels and formation energy", "of": {"defect": "Li on Sc's site", "site": ["Sc", "8a", 0, 0, 0]}, "series": ["Guests on Sc's site in Sc2O3 (Ia-3)", "Li on Sc's site in different crystals"], "results": {"r²SCAN": {"method": {"name": "r²SCAN supercell at one k-point, searched from several starting structures in PBEsol, corrected for its size, and set against HSE06's band edges, with the energies of the states that are stable or nearly so from a larger supercell of 160 atoms", "program": "VASP 6.6.1 for the supercells and the alignment of the band edges, and our DFT code for the host's permittivities, gap in HSE06 and competing phases, with our own scripts for the search, the relaxations and the size correction", "known_error": "As it's run here, against 16 measured levels of s and p elements on a site (12 in Si or Ge), this method was 0.09 eV off on average, or 7% of the gap (34% at worst), where guessing mid-gap is 31% off. That passed our mark. It gave no value for 2 more. The tests of the method as it's run here weren't blind: the calculation, and our rules for which values count, were refined after results on those cases had been seen, though nothing was fitted to them. Localised holes have come out as much as 0.8 eV too deep, which for Zn in Ga₂O₃ was 108% of the measured depth. Formation energies were checked only for 8 interstitial 3d metals in Si, and were 0.43 eV (16%) from measured ones on average, and mostly too low.", "formation_energies": "They are VASP's, all raised by 0.06 eV, which is our DFT code's difference from it on single points at a charge of −2, each with its own elements. That is because VASP's PAW files here are lighter."}, "values": {"host_band_gap_in_HSE06_eV": 5.69, "stable_charges": [2, -1, -2], "further_charges_may_be_stable": true, "transition_levels": [{"charges": "+2/-1", "above_valence_band_eV": null, "below_conduction_band_eV": null}, {"charges": "-1/-2", "rests_on": "the carrier's orbital in the distorted cell without it, which avoids self-interaction", "above_valence_band_eV": 1.32, "below_conduction_band_eV": 4.38, "kind": "hole localised at the defect"}], "formation_energy_with_fermi_level_at_valence_band_top_eV": {"+2": 2.27, "+1": 3.27, "0": 4.21, "-1": 4.85, "-2": 6.16}, "formation_energy_with_fermi_level_in_mid_gap_eV": 0.47, "growth_for_these_energies": {"favours_the_defect": "most", "chemical_potentials_from_elements_at_0_K_eV": {"Li": -2.8, "Sc": -8.01}, "in_equilibrium_with": ["O₂ gas at 1000 K and 1 bar", "solid LiScO₂ from the Materials Project"]}, "unpaired_electrons": {"+2": 0, "-1": 1, "-2": 0}, "capture_of_a_carrier": {"charge_before": -1, "captures": "electron", "zero_phonon_line_eV": 4.38, "relaxation_energy_eV": 1.13, "mean_phonon_energy_meV": 61, "huang_rhys_factor": 18.6, "classical_barrier_to_nonradiative_capture_eV": 2.34, "emission_peak_if_radiative_eV": 3.25, "emission_width_at_300_K_eV": 0.68}}, "bader_charges": {"method": "Bader's partition of r²SCAN's density in our DFT code, on VASP's structures and spins, in units of e. They are usually much smaller than formal charges.", "by_the_cell's_charge": {"+2": {"guest": 0.9, "atom_that_it_replaces": 2.1, "nearest_neighbours": [{"element": "O", "count": 4, "mean_charge": -1.09, "in_the_perfect_crystal": -1.4}]}, "−2": {"guest": 0.91, "atom_that_it_replaces": 2.1, "nearest_neighbours": [{"element": "O", "count": 6, "mean_charge": -1.39, "in_the_perfect_crystal": -1.4}]}}}, "second_code": {"method": "Our DFT code repeated the stable states in r²SCAN as single points on VASP's structures and spins, with its own PAW files and its own energies of the elements. It then searched each for a lower electronic state, with the spin free and the atoms held. The structures, the band edges, any change in a larger supercell and any hydrogen-like estimate are taken from the first calculation, so those aren't checked. For a localised carrier only the closed shell at its structure was repeated, since its energy is taken from that.", "levels_above_valence_band": {"(−1/−2)": {"VASP_eV": 1.32, "dft_eV": 1.31, "difference_as_percent_of_the_gap": -0.1}}, "formation_energy_from_the_elements_in_mid_gap": {"VASP_eV": 5.62, "dft_eV": 5.68, "difference_as_percent": 1.0}, "search_by_charge": {"+2": "It found no state more than 0.05 eV lower.", "−2": "It found no state more than 0.05 eV lower."}}}, "HSE06": {"method": {"name": "HSE06 supercell at one k-point, with the atoms relaxed from where r²SCAN left them after a search in PBEsol, and also from where the other hybrid did, and corrected for its size, with r²SCAN's changes of energy in a larger supercell of 160 atoms", "program": "Our DFT code, after the semilocal runs in VASP 6.6.1, with our own scripts for the search, the relaxations and the size correction", "known_error": "As it's run here, against 18 measured levels of s and p elements on a site (13 in Si or Ge), this method was 0.08 eV off on average, or 9% of the gap (36% at worst), and mostly too high, where guessing mid-gap is 32% off. That passed our mark. The tests of the method as it's run here weren't blind: the calculation, and our rules for which values count, were refined after results on those cases had been seen, though nothing was fitted to them. It usually binds a localised hole less deeply than the study in r²SCAN does."}, "values": {"host_band_gap_eV": 5.71, "stable_charges": [3, 2, -2], "further_charges_may_be_stable": true, "transition_levels": [{"charges": "+3/+2", "above_valence_band_eV": 0.3, "below_conduction_band_eV": 5.42}, {"charges": "+2/-2", "above_valence_band_eV": 1.16, "below_conduction_band_eV": 4.55}]}}, "DD-RSH-CAM": {"method": {"name": "DD-RSH-CAM supercell at one k-point, with the atoms relaxed from where r²SCAN left them after a search in PBEsol, and also from where the other hybrid did, and corrected for its size, with r²SCAN's changes of energy in a larger supercell of 160 atoms", "program": "Our DFT code, after the semilocal runs in VASP 6.6.1, with our own scripts for the search, the relaxations and the size correction", "known_error": "As it's run here, against 16 measured levels of s and p elements on a site (13 in Si or Ge), this method was 0.10 eV off on average, or 10% of the gap (42% at worst), and mostly too high, where guessing mid-gap is 31% off. That passed our mark. It gave no value for 2 more. The tests of the method as it's run here weren't blind: the calculation, and our rules for which values count, were refined after results on those cases had been seen, though nothing was fitted to them. Localised holes have come out over 1 eV too deep, which for Li in MgO is over 150% of the measured depth."}, "values": {"host_band_gap_eV": 7.28, "stable_charges": [3, 2, -1, -2], "further_charges_may_be_stable": true, "transition_levels": [{"charges": "+3/+2", "above_valence_band_eV": 1.07, "below_conduction_band_eV": 6.21}, {"charges": "+2/-1", "above_valence_band_eV": 1.98, "below_conduction_band_eV": 5.3}, {"charges": "-1/-2", "above_valence_band_eV": 2.2, "below_conduction_band_eV": 5.08}]}}}, "formation_energy_from_the_elements_in_mid_gap": {"about": "The guest comes from its element at 0 K, and any atom that it replaces returns to its own, so no compound limits their chemical potentials. The Fermi level is in the middle of HSE06's gap, and each method has its own lowest charge there. The elements have r²SCAN's structures and magnetic orders in each method, but for weak moments and moves worth under 0.05 eV, and any change that r²SCAN found in a larger supercell is added in each. Unless it's noted otherwise, the r²SCAN and rev-vdW-DF2 values are VASP's, shifted by our DFT code's difference from it on single points in r²SCAN. The HSE06 value comes from the same code and supercells as its levels, with no dispersion forces. The rev-vdW-DF2 value comes from single points in VASP on r²SCAN's structures and spins, at each charge within 0.5 eV of the lowest in r²SCAN. HSE06's and rev-vdW-DF2's formation energies haven't been checked against measurements. HSE06's value rests on elemental Sc, and a hybrid is poorly suited to a metal with partly filled d bands.", "r²SCAN": {"program": "VASP, shifted towards our DFT code", "charge": -2, "energy_eV": 5.68}, "HSE06": {"program": "our DFT code", "charge": -2, "energy_eV": 5.94, "by_charge_with_fermi_level_at_valence_band_top_eV": {"+3": 6.71, "+2": 7.01, "−2": 11.65}}, "rev-vdW-DF2": {"program": "VASP, shifted towards our DFT code", "charge": -2, "energy_eV": 5.1}, "agreement": {"on_the_sign": "they agree", "spread_eV": 0.84, "spread_as_percent_of_the_mean_size": 15}}, "explaining_quantities": {"about": "These are for the first supercell, and the charges that came out stable, except those whose energy is only an estimate. Each functional relaxes from the last one's structure, and stops once it's predicted to gain under 8 meV more (16 in r²SCAN, after its first step), so distances may be a few hundredths of an Å off its own minimum, or still the last one's. One k-point can split bonds that should be equal, by as much as 6% for a soft centre in a narrow gap, and so a splitting of that size doesn't show a real distortion. A guest's move off its site may be false too. Orbitals are Kohn–Sham ones at the supercell's one k-point, which misses the band edges, and count from that functional's own valence-band top with no correction for the cell's charge, so they aren't transition levels. The nearest atoms needn't all be bonded.", "host_band_edges_on_r²SCAN's_structure_with_the_mean_potentials_aligned": {"r²SCAN": {"valence_band_top_eV": 0.0, "conduction_band_bottom_eV": 4.45}, "HSE06": {"valence_band_top_eV": -0.68, "conduction_band_bottom_eV": 5.02}}, "host_static_permittivity_in_r²SCAN_principal_values": [15.6, 15.6, 15.6], "r²SCAN": {"moments_and_shares": "within VASP's atomic spheres", "nearest_atoms_of_the_replaced_atom_Å": {"O": [2.12, 2.12, 2.12, 2.12, 2.12, 2.12]}, "by_charge": {"+2": {"nearest_atoms_Å": {"O": [1.94, 1.94, 1.95, 2.0, 2.46, 2.47]}, "guest_off_its_site_Å": 0.82, "largest_move_of_a_host_atom_Å": 1.98, "the_cell's_moment_μB": 0, "highest_filled_orbital": {"eV": -0.02, "percent_on_the_guest": 1}, "lowest_empty_orbital": {"eV": 2.99, "percent_on_the_guest": 0}}, "-1": {"nearest_atoms_Å": {"O": [2.01, 2.16, 2.17, 2.23, 2.25, 2.51]}, "guest_off_its_site_Å": 0.21, "largest_move_of_a_host_atom_Å": 0.19, "percent_of_the_trapped_carrier_on_the_guest": 0}, "-2": {"no_atom_moved_in_this_functional": true, "nearest_atoms_Å": {"O": [2.19, 2.2, 2.21, 2.25, 2.25, 2.28]}, "guest_off_its_site_Å": 0.05, "largest_move_of_a_host_atom_Å": 0.13, "the_cell's_moment_μB": 0, "highest_filled_orbital": {"eV": 0.11, "percent_on_the_guest": 0}, "lowest_empty_orbital": {"eV": 4.73, "percent_on_the_guest": 0}}}}, "HSE06": {"moments_and_shares": "Hirshfeld's and Voronoi's, in our DFT code", "nearest_atoms_of_the_replaced_atom_Å": {"O": [2.12, 2.12, 2.12, 2.12, 2.12, 2.12]}, "by_charge": {"+3": {"nearest_atoms_Å": {"O": [1.93, 1.93, 2.0, 2.08, 2.45, 2.54]}, "guest_off_its_site_Å": 0.93, "largest_move_of_a_host_atom_Å": 2.04, "the_cell's_moment_μB": 1, "moment_on_the_guest_μB": 0.0, "highest_filled_orbital": {"eV": -0.11, "percent_on_the_guest": 0}, "lowest_empty_orbital": {"eV": 1.59, "percent_on_the_guest": 1}}, "+2": {"nearest_atoms_Å": {"O": [1.93, 1.96, 1.96, 2.01, 2.45, 2.46]}, "guest_off_its_site_Å": 0.81, "largest_move_of_a_host_atom_Å": 2.01, "the_cell's_moment_μB": 0, "highest_filled_orbital": {"eV": 0.11, "percent_on_the_guest": 1}, "lowest_empty_orbital": {"eV": 5.08, "percent_on_the_guest": 0}}, "-2": {"nearest_atoms_Å": {"O": [2.2, 2.21, 2.21, 2.25, 2.25, 2.28]}, "guest_off_its_site_Å": 0.04, "largest_move_of_a_host_atom_Å": 0.14, "the_cell's_moment_μB": 0, "highest_filled_orbital": {"eV": 0.07, "percent_on_the_guest": 0}, "lowest_empty_orbital": {"eV": 6.0, "percent_on_the_guest": 0}}}}, "DD-RSH-CAM": {"moments_and_shares": "Hirshfeld's and Voronoi's, in our DFT code", "nearest_atoms_of_the_replaced_atom_Å": {"O": [2.12, 2.12, 2.12, 2.12, 2.12, 2.12]}, "by_charge": {"+4": {"is_settled": false, "nearest_atoms_Å": {"O": [1.83, 1.86, 2.03, 2.13, 2.13, 2.86]}, "guest_off_its_site_Å": 1.01, "largest_move_of_a_host_atom_Å": 2.19, "the_cell's_moment_μB": 0, "highest_filled_orbital": {"eV": -0.16, "percent_on_the_guest": 0}, "lowest_empty_orbital": {"eV": 6.53, "percent_on_the_guest": 2}}, "+3": {"nearest_atoms_Å": {"O": [1.94, 1.94, 2.0, 2.1, 2.44, 2.58]}, "guest_off_its_site_Å": 0.94, "largest_move_of_a_host_atom_Å": 2.08, "the_cell's_moment_μB": 1, "moment_on_the_guest_μB": 0.0, "highest_filled_orbital": {"eV": -0.12, "percent_on_the_guest": 0}, "lowest_empty_orbital": {"eV": 3.3, "percent_on_the_guest": 1}}, "+2": {"nearest_atoms_Å": {"O": [1.91, 1.97, 1.97, 2.03, 2.44, 2.46]}, "guest_off_its_site_Å": 0.79, "largest_move_of_a_host_atom_Å": 2.05, "the_cell's_moment_μB": 0, "highest_filled_orbital": {"eV": 0.08, "percent_on_the_guest": 1}, "lowest_empty_orbital": {"eV": 6.59, "percent_on_the_guest": 1}}, "-1": {"nearest_atoms_Å": {"O": [1.99, 2.21, 2.21, 2.28, 2.28, 2.6]}, "guest_off_its_site_Å": 0.26, "largest_move_of_a_host_atom_Å": 0.24, "the_cell's_moment_μB": 1, "moment_on_the_guest_μB": 0.01, "highest_filled_orbital": {"eV": 0.09, "percent_on_the_guest": 1}, "lowest_empty_orbital": {"eV": 3.85, "percent_on_the_guest": 2}}, "-2": {"nearest_atoms_Å": {"O": [2.21, 2.23, 2.23, 2.27, 2.27, 2.3]}, "guest_off_its_site_Å": 0.04, "largest_move_of_a_host_atom_Å": 0.15, "the_cell's_moment_μB": 0, "highest_filled_orbital": {"eV": 0.13, "percent_on_the_guest": 1}, "lowest_empty_orbital": {"eV": 7.57, "percent_on_the_guest": 0}}}}}, "structure": {"host": {"relaxed_in": "r²SCAN", "relaxed_by": "our DFT code", "cell": {"a": 9.834}, "sites": [["Sc", "8a", 0, 0, 0], ["Sc", "24d", 0.2859, 0, 0.25], ["O", "48e", 0.0955, 0.1415, 0.6312]], "starting_structure": "a measured one from the Crystallography Open Database"}, "defect_in_r²SCAN": {"supercell_vectors_Å": [[0.0, 0.0, -9.834], [0.0, 9.834, 0.0], [9.834, 0.0, 0.0]], "the_16_nearest_atoms_from_the_guest_by_charge_Å": {"+2": [["O", -1.2, -1.08, -1.07], ["O", 0.9, -1.48, 0.87], ["O", 0.95, 0.83, -1.49], ["O", -1.48, 1.01, 0.89], ["O", -1.86, -1.6, 0.17], ["O", -1.85, 0.12, -1.64], ["Sc", 2.33, -0.47, 1.99], ["Sc", 1.99, 2.33, -0.49], ["Sc", -0.48, 2.01, 2.34], ["O", 0.81, 0.45, 3.03], ["O", 3.03, 0.81, 0.46], ["O", 0.47, 3.05, 0.8], ["Sc", -2.56, -0.36, 2.0], ["Sc", -0.39, 2.01, -2.58], ["Sc", -0.39, -2.91, 1.6], ["Sc", -2.94, 1.64, -0.39]], "-1": [["O", -1.22, 0.91, -1.31], ["O", 1.56, 1.23, -0.86], ["O", -0.88, 1.35, 1.45], ["O", -1.27, -1.43, 1.15], ["O", 1.12, -1.55, -1.18], ["O", 1.47, -1.14, 1.69], ["Sc", 0.12, 2.32, -1.94], ["Sc", -2.3, 1.98, 0.14], ["Sc", 2.19, -0.09, -2.28], ["Sc", -1.95, -0.1, 2.55], ["Sc", 2.54, -2.22, 0.06], ["Sc", 0.04, -2.6, 2.26], ["Sc", -2.67, -0.08, -2.29], ["Sc", 0.13, -2.54, -2.65], ["Sc", -2.32, -2.88, 0.15], ["Sc", 2.55, 2.69, 0.13]], "-2": [["O", -1.03, 1.43, 1.3], ["O", 1.32, -1.04, 1.42], ["O", 1.44, 1.3, -1.04], ["O", -1.48, -1.37, 0.98], ["O", -1.36, 0.99, -1.5], ["O", 1.01, -1.51, -1.38], ["Sc", -2.09, -0.03, 2.38], ["Sc", -2.43, 2.05, -0.04], ["Sc", -0.02, -2.44, 2.04], ["Sc", -0.01, 2.38, -2.11], ["Sc", 2.4, -2.11, -0.03], ["Sc", 2.06, -0.04, -2.45], ["Sc", -0.03, 2.41, 2.76], ["Sc", 2.78, -0.05, 2.4], ["Sc", 2.42, 2.76, -0.05], ["Sc", -2.45, -2.83, -0.02]]}}}, "notes": {"on all the methods": ["Charges from +4 to −2 were calculated, in a supercell of 80 atoms whose images lie 9.8 Å apart. There, at one mean-value k-point, away from Γ, VASP relaxed 126 defect structures with PBEsol, and then, with r²SCAN, the best at each charge that the defect held. A relaxation stops, often at its first step in the second functional, once it is predicted to gain under 4 meV more in the first or 8 meV in the second (16 after its first step), and that gain is counted. One that runs out of steps may have up to 50 meV left. The size correction (after Kumagai and Oba) uses a static permittivity of 15.6. Of the structures in PBEsol, 52 began from random distortions on the reported site, at charges of +3, +2, +1, 0 and −2, and 14 of these came to no usable end. Where PBEsol left other forms near the best there, the lowest few were relaxed in r²SCAN too. Last, eight in PBEsol began from the best structure of a nearby charge. That stage found no clearly lower state that is counted. Each of two sites of Sc had its own search through the charges. The numbers here are for the site Sc1, on which the defect costs least in PBEsol at a charge of −2.", "The levels on the other site are only for information, and are from r²SCAN's energies in the first supercell, counted from HSE06's valence-band top. On Sc2 it costs 0.04 eV more in mid-gap, and has (+1/−1) unsettled at 1.10 eV; (−1/−2) at 1.47 eV.", "Only the nearest neighbours are listed, so longer bonds may be left out.", "An element's sites are numbered in the order in which the structure lists them.", "Every value leaves out spin–orbit coupling, which in r²SCAN hardly changes the host's gap.", "The host was relaxed with its symmetry kept. On a coarser k-mesh that both codes took, VASP's gap with the supercell's PAW files differs from our DFT code's in HSE06 by −0.010 eV (−0.2%), and in DD-RSH-CAM by +0.015 eV (+0.2%).", "DD-RSH-CAM's share of exact exchange comes from the electronic permittivity in r²SCAN, and wasn't made self-consistent. Fitted to the screening in the random-phase approximation on r²SCAN's bands, its inverse range is 1.45 Å⁻¹.", "The search can still miss a lower structure. In 91 settled defects of a random sample, twelve further random starting structures at each charge that they held lowered the least energy at some Fermi level by over 0.1 eV in 11, in r²SCAN's first supercell. The median of those falls was 0.4 eV (17% of the gap), and the largest 1.9 eV. Counting unstable charges too, 27 of 424 states fell by over 0.1 eV. This record's values include no such further random structures.", "To scale any error here, 0.1 eV is 1.8% of this crystal's gap in HSE06. The tests and other runs of ours that the methods' notes cite mostly used earlier builds of the programs."], "on r²SCAN": ["Aligned by the mean electrostatic potential, HSE06's valence-band top lies 0.68 eV below r²SCAN's, and its conduction-band bottom 0.57 eV above r²SCAN's, whose gap is 4.45 eV with the supercell's settings. Unless it is said below, a deep level stays put while those edges move, so its depth changes by that edge's shift.", "With r²SCAN, VASP also relaxed the states that are stable or nearly so in a larger supercell, of 160 atoms whose images lie 13.9 Å apart, and corrected them likewise. That changed their energies by +0.01 eV at +2, +0.07 eV at +1, +0.02 eV at 0, +0.01 eV at −1 with the hole trapped and +0.04 eV at −2. The results include those changes, while the structures and the relaxation that follows a capture are the first cell's. Any other charge takes the change of the nearest one that was repeated without a trapped carrier. Counting from the valence-band top, the first cell alone gave (+2/−1) unsettled at 0.86 eV; (−1/−2) at 1.29 eV.", "The level (+2/−1) isn't settled, since if the localised hole comes out too deep, it comes out too near the valence band. The crossing (+2/−2) doesn't depend on that, and lies 0.97 eV above the valence-band top. At the level (−1/−2) the hole is localised on a single O (one with 1 Li and 3 Sc neighbours). Its energy is taken from the orbital that it empties, in the distorted cell with that orbital filled, since r²SCAN would spread it out, and moves with the valence-band top from r²SCAN to HSE06.", "At a charge of −2, it has 6 O at 2.19 to 2.28 Å, where Sc had 6 O at 2.12 Å. At a charge of +2, it has 4 O at 1.94 to 2.00 Å, where Sc had 6 O at 2.12 Å (of which 2 O are now 2.47 Å away), and lies 0.8 Å off the site, and one O atom has moved 2.0 Å off its site, and two O have formed a bond of 1.47 Å. At a charge of −1 the defect has the localised hole. 67% of its orbital is on one O, with 9% on another O nearby. The first O's 3 bonds to Sc, of 2.02 to 2.10 Å, lengthen by between 0.08 and 0.13 Å, and its bond to Li, of 2.20 Å, lengthens by 0.32 Å.", "At a charge of −1 the defect can capture an electron from the conduction-band bottom, which frees 4.38 eV. The atoms then move, by 1.8 amu^½ Å in mass-weighted distance, and give 1.13 eV to phonons, so the emission peaks at 3.25 eV. Of that relaxation, 0.33 eV is the correction for the cell's size, mostly for the ions' polarisation beyond it. The motion and its forces are only those within the cell. By the forces that set off that motion, the phonons' mean energy is 61 meV, and so the Huang–Rhys factor is 19. That makes the band 0.62 eV wide at half its height in the cold, and 0.68 eV at 300 K. The two states' parabolas cross 2.3 eV up, which is the classical barrier to capture without light. Any error in HSE06's gap passes into these energies. Stiff modes rule the phonons' mean energy, so the Huang–Rhys factor is a lower bound. In our tests of an earlier version of this method in GaN, emission peaks were 0.15 to 0.9 eV too low, or 4 to 26% of its gap.", "These further numbers aren't settled. A state at a charge of +3 isn't counted, since this method can't put a further, loosely held hole on the same footing as the trapped first one. If it is counted, then by r²SCAN's own states, at +4, +3, +2, +1, 0, −1 and −2, without the trapped one, (+3/+2) lies 0.33 eV above the valence-band top.", "By this method a hole also traps itself in the perfect crystal, by 0.43 eV, so no more than the rest of its depth binds it to the defect.", "These numbers aren't settled, and are only for information. Counted from the valence-band top, the runs put the level (+2/−1) at 0.86 eV.", "O₂ is taken as no richer than at 1000 K and 1 bar, and all else is at 0 K. With the Fermi level less than 2.61 eV below the conduction-band bottom its energy is below zero, so it would form until it had pushed the Fermi level back.", "HSE06 often makes so wide a gap too narrow, by a few tenths of an eV or, in the widest, by over 2 eV, so levels may lie further from one edge or both than is given, and one just inside the true gap may be missed. The edges' error also passes into the formation energies of charged states, and of those with a shallow or localised carrier.", "At a charge of +2, some of the holes are in a bond between the host's own O atoms. In r²SCAN the lowest such bond that we found in the perfect crystal, calculated likewise, has its own level (+2/0) 0.39 eV above the valence-band top. The perfect crystal wasn't tried with several such bonds, which may attract each other, so a level at which a second one forms may still be the host's.", "The chemical potentials rest on energies at 0 K in r²SCAN, by our DFT code, of the elements, the host and any competing phases, each relaxed within its symmetry and searched for lower magnetic states in small cells. Those phases were picked from lists of known and predicted crystals by earlier calculations and learned potentials' estimates, so one may have been missed. Unmeasured cells that seem to be only the host with a little of the guest weren't counted.", "Between the charges +2 and −2 this Li's Bader charge changes by only 0.01 e, so the carriers that make that difference probably lie mostly on the host's atoms.", "This Li has no valence electron left to give once the defect's charge is −2, so at +2 the further holes are on the host's atoms."], "on HSE06": ["Our DFT code then relaxed the perfect cell and ten of the defect's structures in HSE06, on the same lattice. The perfect cell's atoms moved by up to 0.01 Å, which gained 0.01 eV, and the defect's structures were given the same moves beforehand. The valence-band top and the gap of 5.71 eV are HSE06's by our DFT code for the crystal's own cell, whose atoms were relaxed likewise, but on a k-mesh and with its symmetry kept. That widened the gap by 0.02 eV.", "At each structure's end our DFT code searched for a lower electronic state, with the net spin free. The atoms were held in that search, so it can miss a state that is lower only once they have moved. For the states that count it found none more than 0.03 eV lower.", "At a charge of +4 the defect was also relaxed from the structure and spin that it has in DD-RSH-CAM, which gave the state that counts, whose gain on relaxing is from there.", "With r²SCAN, VASP also relaxed the states that are stable or nearly so in a larger supercell, of 160 atoms whose images lie 13.9 Å apart, and corrected them likewise. That changed their energies by +0.01 eV at +2, +0.07 eV at +1, +0.02 eV at 0, +0.01 eV at −1 and +0.04 eV at −2. HSE06 wasn't run in that cell, and its energies at those charges are given the same changes. Any other charge takes the change of the nearest one that was repeated without a trapped carrier. Where its own hole is spread and not trapped, that state takes the change of the one without it.", "As the Fermi level rises through the gap, the defect's charge goes from +3 to +2, then −2. (+3/+2) lies 0.30 eV above the valence-band top and 5.42 eV below the conduction-band bottom. (+2/−2) lies 1.16 eV above the valence-band top and 4.55 eV below the conduction-band bottom. It takes more than one electron at once (negative U), and there the charge +1 lies 0.16 eV higher, 0 lies 0.02 eV higher and −1 lies 0.09 eV higher.", "Counting from the valence-band top, the study from r²SCAN's energies, in HSE06's gap of 5.69 eV on r²SCAN's structure, has (+2/−1) unsettled at 0.86 eV; (−1/−2) at 1.32 eV. That study's energy at a charge of −1 isn't plain r²SCAN's, whose self-interaction tends to spread a carrier. The trapped hole's energy is taken from its orbital, as calculated in the same structure without that carrier.", "At a charge of −2, it has 6 O at 2.20 to 2.28 Å, where Sc had 6 O at 2.12 Å. At a charge of +3, with one unpaired electron and 87% of the atoms' spin on three O, it has 4 O at 1.93 to 2.08 Å, where Sc had 6 O at 2.12 Å (of which 2 O are now 2.45 to 2.54 Å away), and lies 0.9 Å off the site, and one O atom has moved 2.0 Å off its site, and two O have formed a bond of 1.31 Å.", "At a charge of 0 it can rearrange, but the best such structure that was found misses being stable by 0.02 eV where it comes nearest: it has 5 O at 1.95 to 2.27 Å, where Sc had 6 O at 2.12 Å (of which 1 O is now 2.38 Å away), and lies 0.3 Å off the site, and two O have formed a bond of 1.50 Å.", "The defect's own relaxation in HSE06 gained 0.04 eV at +4, 0.29 eV at +3, 0.11 eV at +2, 0.15 eV at +1, 0.05 eV at 0, 0.02 eV at −1 and 0.01 eV at −2. With self-interaction taken out, the study in r²SCAN traps a hole 1.32 eV from the valence-band top, at a charge of −1. Methods can differ by half an eV or more on such a carrier, even on one structure.", "The following capture's numbers are only for information, and aren't settled, since one of its two states isn't counted as stable. At a charge of +2 the defect can capture an electron from the conduction-band bottom, which frees 4.39 eV. The atoms then rearrange, by 9.3 amu^½ Å in mass-weighted distance, and give 3.67 eV to phonons, so the emission peaks at 0.72 eV. Of that relaxation, 0.33 eV is the correction for the cell's size, mostly for the ions' polarisation beyond it. The motion and its forces are only those within the cell. An atom moves by 1.5 Å or more, even to the nearest copy of the final structure. By the forces that set off that motion, the phonons' mean energy is 36 meV, and so the Huang–Rhys factor is 101. That makes the band 0.86 eV wide at half its height in the cold, and 1.10 eV at 300 K. The two states' parabolas cross 0.04 eV up, which is the classical barrier to capture without light. Any error in HSE06's gap passes into these energies. This capture is at the level (+2/+1), 1.32 eV above the valence-band top and 4.39 eV below the conduction-band bottom. That isn't among the levels above, since the state at a charge of +1 misses being stable by 0.16 eV where it comes nearest. In that state, with one unpaired electron and 81% of the atoms' spin on two O, it has 4 O at 1.88 to 2.05 Å, where Sc had 6 O at 2.12 Å (of which 2 O are now 2.40 to 2.60 Å away), and lies 0.6 Å off the site, and one O atom has moved 1.3 Å off its site, and two O have formed a bond of 1.33 Å.", "That near the valence-band top, and at so high a charge, (+3/+2) may not lie in the gap at all, given the error of the correction for the cell's size.", "HSE06 often makes so wide a gap too narrow, by a few tenths of an eV or, in the widest, by over 2 eV, so levels may lie further from one edge or both than is given, and one just inside the true gap may be missed.", "The search can miss holes that are trapped on separate anions, and the hybrid was given a further start for them only where its notes say so, on one choice of atoms. So a state with several holes may lie lower than any here, by some tenths of an eV or more, which would move or add levels on the valence band's side.", "At a charge of +3 or +2, some of the holes are in a bond between the host's own O atoms. In HSE06 the lowest such bond that we found in the perfect crystal, calculated likewise, has its own level (+2/0) 0.59 eV above the valence-band top. To move two of the defect's holes into one far away would cost 0.37 eV at +3 (by that bond's energy in the first supercell) and 1.16 eV at +2. The perfect crystal wasn't tried with several such bonds, which may attract each other, so a level at which a second one forms may still be the host's.", "This Li has no valence electron left to give once the defect's charge is −2, so at +2 the further holes are on the host's atoms."], "on DD-RSH-CAM": ["Our DFT code then relaxed the perfect cell and ten of the defect's structures in DD-RSH-CAM, on the same lattice. The perfect cell's atoms moved by up to 0.01 Å, which gained 0.05 eV, and the defect's structures were given the same moves beforehand. The valence-band top and the gap of 7.28 eV are DD-RSH-CAM's by our DFT code for the crystal's own cell, whose atoms were relaxed likewise, but on a k-mesh and with its symmetry kept. That widened the gap by 0.05 eV. DD-RSH-CAM's share of exact exchange falls from 100% at short range to 24% at long range, which is the inverse of the crystal's electronic permittivity, and is half way between at 0.3 Å.", "At a charge of +4, some of the holes are in a bond between the host's own O atoms. The defect's state in DD-RSH-CAM lies 0.97 eV higher than it would with such holes in such bonds far away (by that bond's energy in the first supercell), so they are taken as the host's, and that method counts no charge from +4 up. Whether a charge more positive than +3 is stable isn't known.", "At each structure's end our DFT code searched for a lower electronic state, with the net spin free. The atoms were held in that search, so it can miss a state that is lower only once they have moved. For the states that count it found none more than 0.03 eV lower.", "At a charge of +4 the defect was also relaxed from the structure and spin that it has in HSE06, which gave no clearly lower state that it holds tightly.", "With r²SCAN, VASP also relaxed the states that are stable or nearly so in a larger supercell, of 160 atoms whose images lie 13.9 Å apart, and corrected them likewise. That changed their energies by +0.01 eV at +2, +0.07 eV at +1, +0.02 eV at 0, +0.01 eV at −1 and +0.04 eV at −2. DD-RSH-CAM wasn't run in that cell, and its energies at those charges are given the same changes. Any other charge takes the change of the nearest one that was repeated without a trapped carrier. Where its own hole is spread and not trapped, that state takes the change of the one without it.", "As the Fermi level rises through the gap, the defect's charge seems to go from +4 to +3, then +2, then −1, then −2. (+4/+3) isn't settled, and came out 0.86 eV above the valence-band top and 6.41 eV below the conduction-band bottom. (+3/+2) lies 1.07 eV above the valence-band top and 6.21 eV below the conduction-band bottom. (+2/−1) lies 1.98 eV above the valence-band top and 5.30 eV below the conduction-band bottom.", "Counting from the valence-band top, the study from r²SCAN's energies, in HSE06's gap of 5.7 eV, has (+2/−1) unsettled at 0.86 eV; (−1/−2) at 1.32 eV. That puts (−1/−2) 4.38 eV below HSE06's conduction-band bottom. That study's energy at a charge of −1 isn't plain r²SCAN's, whose self-interaction tends to spread a carrier. The trapped hole's energy is taken from its orbital, as calculated in the same structure without that carrier.", "At a charge of −2, it has 6 O at 2.21 to 2.30 Å, where Sc had 6 O at 2.12 Å. At a charge of −1, with one unpaired electron and 84% of the atoms' spin on one O, it has 5 O at 1.99 to 2.28 Å, where Sc had 6 O at 2.12 Å (of which 1 O is now 2.60 Å away), and lies 0.3 Å off the site. At a charge of +2, it has 4 O at 1.91 to 2.03 Å, where Sc had 6 O at 2.12 Å (of which 2 O are now 2.45 Å away), and lies 0.8 Å off the site, and one O atom has moved 2.0 Å off its site, and two O have formed a bond of 1.40 Å. At a charge of +3, with one unpaired electron and 92% of the atoms' spin on three O, it has 4 O at 1.94 to 2.10 Å, where Sc had 6 O at 2.12 Å (of which 2 O are now 2.44 to 2.58 Å away), and lies 0.9 Å off the site, and one O atom has moved 2.1 Å off its site, and two O have formed a bond of 1.28 Å. At a charge of +4, it has 5 O at 1.83 to 2.13 Å, where Sc had 6 O at 2.12 Å (of which 1 O is now 2.86 Å away), and lies 1.0 Å off the site, and one O atom has moved 2.2 Å off its site, and two O have formed a bond of 1.37 Å.", "At a charge of 0 it can rearrange, but the best such structure that was found misses being stable by 0.12 eV where it comes nearest: it has 5 O at 1.95 to 2.29 Å, where Sc had 6 O at 2.12 Å (of which 1 O is now 2.42 Å away), and lies 0.3 Å off the site, and two O have formed a bond of 1.48 Å.", "The defect's own relaxation in DD-RSH-CAM gained 2.66 eV at +4, 0.60 eV at +3, 0.24 eV at +2, 0.24 eV at +1, 0.09 eV at 0, 0.06 eV at −1 and 0.02 eV at −2. With self-interaction taken out, the study in r²SCAN traps a hole 1.32 eV from the valence-band top, at a charge of −1. Methods can differ by half an eV or more on such a carrier, even on one structure.", "Of that relaxation, 0.34 eV is the correction for the cell's size, mostly for the ions' polarisation beyond it. The motion and its forces are only those within the cell. By the forces that set off that motion, the phonons' mean energy is 61 meV, and so the Huang–Rhys factor is 23. That makes the band 0.69 eV wide at half its height in the cold, and 0.76 eV at 300 K. The two states' parabolas cross 2.4 eV up, which is the classical barrier to capture without light. Any error in DD-RSH-CAM's gap passes into these energies. Stiff modes rule the phonons' mean energy, so the Huang–Rhys factor is a lower bound. This hybrid's light, as it's calculated here, wasn't checked against measurement.", "In our tests on oxides of Zn, Cd or main-group metals, DD-RSH-CAM's gap was usually wider than the measured one, in nine of them by 0.7 eV on average. So this gap may be too wide, and levels may lie nearer one edge or both than is given.", "The search can miss holes that are trapped on separate anions, and the hybrid was given a further start for them only where its notes say so, on one choice of atoms. So a state with several holes may lie lower than any here, by some tenths of an eV or more, which would move or add levels on the valence band's side.", "At a charge of +3 or +2, some of the holes are in a bond between the host's own O atoms. To move two of the defect's holes into one far away would cost 0.30 eV at +3 (by that bond's energy in the first supercell) and 1.25 eV at +2. The perfect crystal wasn't tried with several such bonds, which may attract each other, so a level at which a second one forms may still be the host's.", "This Li has no valence electron left to give once the defect's charge is −2, so at +2 and +4 the further holes are on the host's atoms."]}, "run_times": ["HSE06 single point, with a search for lower states, in our DFT code, 2 runs (80 atoms): 394 to 639 s each on 8 vCPUs (AMD EPYC).", "HSE06 relaxation, with a search for lower states, in our DFT code, 11 runs (80 atoms): 382 to 10,415 s each on 8 vCPUs (AMD EPYC, Intel Xeon).", "HSE06 band edges of the host in our DFT code (40 atoms): 44 s on 16 vCPUs (AMD EPYC).", "HSE06 relaxation of the host's own cell in our DFT code (40 atoms): 368 s on 8 vCPUs (Intel Xeon).", "HSE06 band edges of the host in our DFT code (40 atoms): 79 s on 8 vCPUs (AMD EPYC).", "DD-RSH-CAM single point, with a search for lower states, in our DFT code, 2 runs (80 atoms): 308 to 882 s each on 8 vCPUs (Intel Xeon).", "DD-RSH-CAM relaxation, with a search for lower states, in our DFT code, 11 runs (80 atoms): 429 to 9,914 s each on 8 vCPUs (AMD EPYC, Intel Xeon).", "DD-RSH-CAM band edges of the host in our DFT code, 2 runs (40 atoms): 67 to 193 s each on 16 vCPUs (AMD EPYC, Intel Xeon).", "DD-RSH-CAM relaxation of the host's own cell in our DFT code (40 atoms): 847 s on 8 vCPUs (Intel Xeon).", "HSE06 single point of a reference in our DFT code, 2 runs (1 to 2 atoms): 10 to 34 s each on 8 vCPUs (AMD EPYC).", "r²SCAN single point, with a search for lower states, in our DFT code, 4 runs (80 atoms): 43 to 138 s each on 8 vCPUs (AMD EPYC, Intel Xeon).", "r²SCAN single point of a reference in our DFT code, 2 runs (1 to 2 atoms): 3 to 11 s each on 8 vCPUs (AMD EPYC)."]}